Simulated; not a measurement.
{"formula": "PrRh4B4", "space_group": "P4_2/nmc", "property": "plasma frequency and Fermi velocity", "method": {"name": "r²SCAN", "program": "Our DFT code and BoltzTraP2 26.3.1", "known_error": "In our tests on 28 metals, its plasma frequencies missed the measured ones by 13% in the median and were mostly too high, most of all in the magnets Fe and FeSn, at 1.7 and 2.6 times the measured."}, "notes": ["BoltzTraP2 interpolated the bands from 245 irreducible k-points. The sums over the Fermi surface are at 300 K, without spin–orbit coupling. The plasma frequency is Drude's, unscreened. All electrons are taken to have one mean free path λ, which isn't calculated. Correlations that make electrons heavier are left out.", "The remaining notes are on the crystal's structure and ground state.", "A real form can lie above another if it is made at high pressure or temperature. DFT can also misrank two forms, as r²SCAN puts rutile above anatase, and hcp Co above bcc.", "Pr is calculated as trivalent, with its 4f electrons held in the core, so their moment and levels are left out. Its PAW file is pslibrary's, regenerated with an added f projector that was set by agreement with VASP."], "caution": "The crystal's structure or ground state is in some doubt; see the notes after the results.", "structure": {"origin_choice": 2, "cell": {"a": 5.353, "c": 7.524}, "sites": [["Pr", "2a", 0.75, 0.25, 0.75], ["Rh", "8g", 0.25, 0.502, 0.6077], ["B", "8g", 0.25, 0.0808, 0.9035]], "relaxed_in": "r²SCAN", "starting_structure": "a calculated one from the Materials Project"}, "values": {"plasma_frequency_eV": 3.53, "rms_fermi_velocity_1e5_m_per_s": 3.28, "resistivity_times_mean_free_path_1e-16_ohm_m2": 14.6, "lowest_plasma_frequency_eV": 2.62, "highest_plasma_frequency_eV": 3.9, "resistivity_times_mean_free_path_along_best_axis_1e-16_ohm_m2": 12.2, "resistivity_times_mean_free_path_along_worst_axis_1e-16_ohm_m2": 24.0}, "ground_state": {"method": "r²SCAN", "program": "our DFT code", "energy_above_hull_meV_per_atom": 60, "magnetic_order_without_4f_moments": "none"}, "notes_on_the_results": {"notes": ["The plasma frequency is 3.90 eV in the ab plane and 2.62 along c, with a root mean square of 3.53. On their own k-mesh, these sums have 0.53 states per eV and atom at the Fermi level.", "The resistivity times λ is 12.2 × 10⁻¹⁶ Ω m² in the ab plane and 24.0 along c, with a harmonic mean of 14.6.", "The remaining notes are on the crystal's structure and ground state.", "Another structure of this formula, one built by analogy with a form of PrIr₄B₄, in space group P4_2/n, lies 60 meV per atom below the crystal."]}, "run_times": {"this_property": ["Our DFT code, r²SCAN single point with band energies, 5 runs (18 atoms, 216 k-points): from 8 s (bands at 48 k-points) to 24 s (bands at 320 k-points) on 16 vCPUs (AMD EPYC), summing to 87 s.", "BoltzTraP2, band interpolation and Boltzmann transport, 3 runs (18 atoms, 6 bands): from 3 s (48 irreducible k-points) to 3 s (245 irreducible k-points) on 4 vCPUs (AMD EPYC), summing to 9 s.", "Together these used 24 vCPU-minutes."]}}